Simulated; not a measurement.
{"formula": "Tl2Hg3Se4", "space_group": "C2/c", "property": "relaxed structure and ground state", "method": {"name": "OFR2", "program": "VASP 6.6.1", "in_general": "The crystal is relaxed with density functional theory in VASP, a plane-wave PAW code, using OFR2, a meta-GGA functional that takes the density's Laplacian in place of the orbitals' kinetic energy, with spin. DFT starts from a learned potential's guess (PET-MAD or PET-OMat) where that lies near the starting structure, and from the starting structure too where the guess goes far. A few collinear magnetic orders are tried wherever a moment survives, and the relaxation keeps the starting symmetry unless such an order lowers it. All this is at 0 K, for perfectly ordered crystals, without zero-point energy, spin–orbit coupling, a Hubbard U or long-range dispersion forces. VASP gives the energies, forces and stresses, and our own optimiser moves the atoms and the cell, with the stress corrected for the finite cutoff. In our tests 14 of 17 magnets with up to four atoms gave a result, for 4 to 38 core-hours each, and most larger ones hadn't after three hours on 16 CPUs. Its stress missed its energy's slope by enough to move the volumes of elemental H, Mn and Fe by 4 to 5%, and its forces on Zr were noisy by up to 0.08 eV/Å. Two elements that it doesn't take here converged in it to energies that seem too low by over 0.1 eV per atom, and a compound could do the same.", "caveats": ["Spin–orbit coupling, which is left out, may narrow this gap. In our tests on 202 insulators with thallium, pooled over methods from PBE and r²SCAN to hybrids and G₀W₀, it took 0.15 eV off the gap in the median, and up to 1.0.", "In our tests this functional took one or more elements, which it isn't run on, to energies that seem too low by over 0.1 eV per atom. A compound could do the same."]}, "structure": {"cell": {"a": 12.021, "b": 6.943, "c": 13.312, "beta": 116.21}, "sites": [["Tl", "8f", 0.1696, 0.0858, 0.0496], ["Hg", "4e", 0, 0.1338, 0.25], ["Hg", "8f", 0.0569, 0.3802, 0.6512], ["Se", "8f", 0.0979, 0.3572, 0.4328], ["Se", "8f", 0.1835, 0.1025, 0.7612]], "relaxed_in": "OFR2", "starting_structure": "a measured one from the Crystallography Open Database", "before_relaxation": {"space_group": "C2/c", "cell": {"a": 11.977, "b": 6.926, "c": 13.203, "beta": 116.36}, "sites": [["Tl", "8f", 0.1648, 0.0865, 0.0456], ["Hg", "4e", 0, 0.1338, 0.25], ["Hg", "8f", 0.0625, 0.3835, 0.6529], ["Se", "8f", 0.0972, 0.3621, 0.4309], ["Se", "8f", 0.1828, 0.1018, 0.7631]]}}, "values": {"volume_Å3_per_atom": 27.69, "density_g_per_cm3": 8.84, "formation_energy_eV_per_atom": -0.298, "band_gap_eV": 1.14, "least_direct_gap_eV": 1.22, "magnetic_order": "none"}, "measured": ["Measured at an unlisted temperature: a = 11.977 Å, b = 6.926 Å, c = 13.203 Å and β = 116.36° (Johnsen et al., Chemistry of Materials, 2011; COD 4000818). The relaxed volume is 1.6% larger. In the measured cell, the relaxed fractional coordinates put every atom within 0.07 Å of its measured place."], "notes_on_the_results": {"notes": ["Relaxed Tl₂Hg₃Se₄: space group C2/c, 18 atoms in the primitive cell, 27.69 Å³ per atom, 8.84 g/cm³", "Neighbours: Tl has 4 Se at 3.04 to 3.38 Å, 1 Hg at 3.51 Å and 1 Tl at 3.59 Å [TlSe₄, all to one side, with angles of 67 to 157°; 2 more Se at 3.82 to 3.92 Å]. Hg1 has 4 Se (2 at 2.68 and 2 at 2.70 Å) [HgSe₄ tetrahedron, angles 105 to 115°]. Hg2 has 4 Se (2 at 2.49, 1 at 3.16 and 1 at 3.20 Å, the nearest two 166° apart), 1 Hg at 3.46 Å and 1 Tl at 3.51 Å [HgSe₄, with angles of 81 to 166°]. Se1 has 3 Hg (1 at 2.49, 1 at 2.68 and 1 at 3.16 Å, the nearest two 94° apart) and 2 Tl at 3.13 and 3.38 Å. Se2 has 3 Hg (1 at 2.49, 1 at 2.70 and 1 at 3.20 Å, the nearest two 100° apart) and 2 Tl at 3.04 and 3.20 Å.", "Formation energy: −0.298 eV per atom, from hcp Tl (space group P6_3/mmc), solid Hg (space group R-3m) and trigonal Se (space group P3_121).", "Magnetism: no moments survive from a start with parallel spins.", "Band gap (OFR2): 1.14 eV, indirect, from a point near k = (0.73, 0.38, −0.26) to Γ. The least direct gap is 1.22 eV, at Γ. Spin–orbit coupling, which is left out, may narrow this gap. In our tests on 202 insulators with thallium, pooled over methods from PBE and r²SCAN to hybrids and G₀W₀, it took 0.15 eV off the gap in the median, and up to 1.0. Here k is in the reciprocal axes of the conventional cell."]}, "run_times": {"this_calculation": ["VASP, OFR2 single point (18 atoms, 15 k-points, spin-polarised, light settings): 4.7 min on 16 vCPUs (AMD EPYC).", "The learned potential PET-OMat, finite-difference Hessian to precondition DFT's relaxation, 2 runs (18 atoms): 9 to 12 s each on 4 vCPUs.", "VASP, OFR2 relaxation (18 atoms, 15 k-points, 5 steps): 8.9 min on 16 vCPUs (Intel Xeon).", "VASP, OFR2 relaxation (18 atoms, 50 k-points, 3 steps): 12 min on 32 vCPUs (AMD EPYC).", "VASP, OFR2 single point with band energies (18 atoms, 24 k-points, bands at 163 k-points): 18 min on 16 vCPUs (Intel Xeon).", "Together these used 15 vCPU-hours."]}}